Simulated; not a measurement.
{"material": "amorphous Si₀.₆La₀.₄O₁.₈ on monolayer MoS₂", "family": "amorphous insulators on monolayer channels", "design": {"channel": "MoS2", "host": "Si", "guest": "La", "share": 0.4, "nitrogen": 0}, "what": "one periodic stack of amorphous Si₀.₆La₀.₄O₁.₈ and monolayer MoS₂, with two interfaces", "formula": "La16Mo12H8O76S24Si24", "method": "A stack is periodic, with one perfect trigonal prismatic sheet of 12 formula units between the two faces of a film of the insulator. The film was melted and quenched alone by the learned potential PET-MAD, with every mass set to 25 u, and four hydrogens on each face, which extra anions balance (two H₂O in an oxide). Restraints kept it within 21 Å, the anions apart, and each hydrogen on an anion near its face. That potential, with D3's dispersion, laid the sheet on the film and set the stack's height. Then r²SCAN+rVV10 relaxed its atoms for up to about eight steps at Γ, and r²SCAN at one other k-point lined up the sheet and the film's middle by the potentials at their atoms. The insulator's edges are medians over 6 cells of the glass alone, which PET-MAD quenched and r²SCAN relaxed. They are from PBE0 with 1/ε∞ of exact exchange, in one snapshot of PET-MAD's zero-point and 300 K vibrations. The sheet is cut from the 2H crystal, as r²SCAN+rVV10 relaxes that. Its edges are the free sheet's in HSE06, each moved as spin–orbit coupling moves r²SCAN's. The code is our DFT code, but for the crystal, the spin–orbit shifts and the glass's ε∞, which are VASP's.", "check_against_measurements": {"summary": "This method failed its check, against 20 barriers for holes by photoemission on MoS₂ and WS₂ of one or more layers. A change of insulator was 1.31 eV off (root mean square), where 0.5 was allowed and predicting no change gives 1.28. The values were 1.0 eV off, and the worst, one each of TiO₂ and ZnO, 2.5 eV. Three changes of channel on silica were 0.95 eV off, against 0.57. Six conduction edges by internal photoemission were from 0.4 eV too low to 1.4 eV too high. These figures are from before hydrogen was tethered to the anions in the melt. The channel's gap, which the barrier for electrons subtracts, is unchecked, as are the density, the permittivity and the bonds.", "properties": {}}, "caveats": ["The barriers rest on the dipoles of the film's faces, which the potential and the assumed amount of hydrogen set, and the standard errors leave that out. The potential feels no long-range field, and nothing keeps a film unpolarised. So a stack's barriers are for the film's middle, between faces whose own can differ by 2 eV. An insulator that is grown on a sheet may meet it quite differently, and its screening of the sheet's gap isn't included.", "A stack has a gap if r²SCAN gives it over 0.3 eV at its one k-point. The others are averaged in, and the mean is unsound if they are the majority.", "By our own rule, a cell is partly crystallised if its cations' strongest Bragg peak is over half a perfect crystal's. Glassy ones have 0.15 to 0.4 of it, and some lie between.", "The hybrid's gaps of these glasses can miss those of real films by about 2 eV either way. Silica's is 9.9 eV against a measured 8.9 (Afanas'ev and Stesmans, 2000).", "The quick quench leaves defects in some films, such as molecules of water, or silicon with under four anions."], "against_photoemission": "This very pair wasn't compared. In the check's SiO₂ on monolayer MoS₂, the insulator's conduction edge over the channel's valence edge is 1.41 eV above one group's measured value. In the check's SiO₂ on multilayer MoS₂, the insulator's conduction edge over the channel's valence edge is 0.97 eV above one group's measured value. This design may miss by another amount.", "this_stack": {"electron_barrier_ev": 3.842, "hole_barrier_ev": 1.423, "r2scan_gap_at_one_k_point_ev": 1.928}, "mean_of_all_stacks": {"electron_barrier_ev": 3.335, "hole_barrier_ev": 1.93, "percent_with_a_gap": 100.0}, "partly_crystallised": false, "strongest_bragg_peak_of_the_cations": 0.235, "closest_pair_across_without_hydrogen": {"atoms": "S–O", "angstrom": 3.0}, "hydrogens_on_no_anion": 0, "oxygens_with_two_or_more_hydrogens": 0, "silicons_with_under_four_anions": 0, "quench_ps": 14.4, "structure_from_learned_potential": {"lattice_angstrom": [[11.0, 0.0, 0.0], [-5.5, 9.526, 0.0], [0.0, 0.0, 25.705]], "sites_fractional": [["Mo", 0.1736, 0.6628, 0.0566], ["S", 0.8407, 0.3289, 0.9968], ["S", 0.8417, 0.329, 0.1178], ["Mo", 0.3421, 0.997, 0.057], ["S", 0.0073, 0.6622, 0.9964], ["S", 0.009, 0.6639, 0.1177], ["Mo", 0.1758, 0.1629, 0.0573], ["S", 0.8421, 0.8291, 0.9961], ["S", 0.8423, 0.8298, 0.1173], ["Mo", 0.3414, 0.4953, 0.0567], ["S", 0.0101, 0.1629, 0.9969], ["S", 0.0081, 0.1629, 0.1172], ["Mo", 0.5086, 0.8295, 0.0567], ["S", 0.1742, 0.4956, 0.9962], ["S", 0.1723, 0.4952, 0.1164], ["Mo", 0.5074, 0.3279, 0.0581], ["S", 0.1754, 0.9968, 0.9963], ["S", 0.1751, 0.9961, 0.1173], ["Mo", 0.6756, 0.6629, 0.0571], ["S", 0.3426, 0.329, 0.9968], ["S", 0.3409, 0.3297, 0.118], ["Mo", 0.842, 0.9958, 0.0568], ["S", 0.5086, 0.6624, 0.9964], ["S", 0.509, 0.6635, 0.1171], ["Mo", 0.6747, 0.1633, 0.0573], ["S", 0.3416, 0.83, 0.9967], ["S", 0.3416, 0.8293, 0.1171], ["Mo", 0.8429, 0.4958, 0.0577], ["S", 0.5087, 0.1639, 0.997], ["S", 0.5082, 0.1623, 0.118], ["Mo", 0.0087, 0.8292, 0.0568], ["S", 0.6748, 0.4939, 0.9986], ["S", 0.6754, 0.4965, 0.1181], ["Mo", 0.0067, 0.3284, 0.0566], ["S", 0.6751, 0.9969, 0.9965], ["S", 0.6749, 0.996, 0.1174], ["Si", 0.4864, 0.684, 0.3253], ["O", 0.9171, 0.112, 0.6197], ["O", 0.6567, 0.5556, 0.6768], ["Si", 0.543, 0.4586, 0.833], ["O", 0.3417, 0.6791, 0.3073], ["Si", 0.2233, 0.1802, 0.3542], ["Si", 0.6118, 0.7688, 0.5227], ["Si", 0.0655, 0.3527, 0.3443], ["O", 0.3548, 0.4823, 0.5485], ["O", 0.5057, 0.7498, 0.3857], ["O", 0.0809, 0.8423, 0.8535], ["Si", 0.8071, 0.1828, 0.3959], ["O", 0.6794, 0.1921, 0.6881], ["La", 0.5538, 0.6537, 0.7258], ["O", 0.283, 0.5456, 0.4593], ["O", 0.2041, 0.0329, 0.5068], ["O", 0.3121, 0.4257, 0.729], ["O", 0.0557, 0.8495, 0.4358], ["O", 0.9263, 0.7599, 0.5215], ["O", 0.3297, 0.939, 0.4412], ["O", 0.7589, 0.2807, 0.4245], ["O", 0.4048, 0.2333, 0.734], ["La", 0.3244, 0.2543, 0.5575], ["O", 0.5627, 0.9211, 0.7114], ["O", 0.5099, 0.2139, 0.5231], ["O", 0.1956, 0.6581, 0.699], ["Si", 0.5456, 0.0535, 0.7157], ["La", 0.6217, 0.3841, 0.455], ["O", 0.4848, 0.7814, 0.548], ["O", 0.2335, 0.1179, 0.6487], ["O", 0.8852, 0.6844, 0.6183], ["O", 0.5941, 0.0546, 0.5895], ["O", 0.6788, 0.025, 0.3808], ["La", 0.144, 0.8448, 0.6733], ["O", 0.0531, 0.9809, 0.7281], ["O", 0.0924, 0.6513, 0.4808], ["O", 0.401, 0.3743, 0.4684], ["O", 0.1144, 0.7457, 0.339], ["O", 0.9275, 0.6812, 0.7174], ["La", 0.9489, 0.0062, 0.4777], ["O", 0.3081, 0.6102, 0.7863], ["O", 0.7015, 0.7338, 0.5677], ["Si", 0.0803, 0.7341, 0.2768], ["O", 0.8646, 0.4438, 0.8724], ["O", 0.397, 0.4604, 0.8316], ["Si", 0.8001, 0.6613, 0.5635], ["O", 0.6424, 0.5491, 0.7869], ["O", 0.5079, 0.2961, 0.8312], ["O", 0.9322, 0.3324, 0.5623], ["La", 0.2869, 0.6109, 0.6144], ["O", 0.9462, 0.3175, 0.7162], ["O", 0.6449, 0.8121, 0.3108], ["O", 0.3878, 0.2714, 0.3383], ["O", 0.4916, 0.2813, 0.6299], ["O", 0.1265, 0.4183, 0.2872], ["Si", 0.9811, 0.7031, 0.4727], ["O", 0.6441, 0.4851, 0.3645], ["La", 0.69, 0.2883, 0.5889], ["Si", 0.8148, 0.3411, 0.7104], ["O", 0.2169, 0.1059, 0.4099], ["Si", 0.2815, 0.4478, 0.7887], ["O", 0.9143, 0.6747, 0.2735], ["La", 0.88, 0.6223, 0.811], ["Si", 0.3944, 0.5114, 0.4873], ["O", 0.7768, 0.3799, 0.7653], ["O", 0.7232, 0.5037, 0.5422], ["O", 0.3472, 0.8859, 0.869], ["O", 0.5749, 0.4019, 0.265], ["Si", 0.1943, 0.6511, 0.7617], ["Si", 0.3885, 0.1783, 0.6732], ["O", 0.9187, 0.1743, 0.4358], ["O", 0.0885, 0.4735, 0.385], ["O", 0.9055, 0.1258, 0.8794], ["O", 0.2873, 0.0586, 0.8138], ["O", 0.6383, 0.535, 0.8842], ["O", 0.0706, 0.2136, 0.5306], ["Si", 0.2268, 0.5713, 0.2628], ["O", 0.4894, 0.6934, 0.6489], ["O", 0.1337, 0.6392, 0.2456], ["O", 0.7771, 0.8536, 0.7008], ["O", 0.8975, 0.2423, 0.3416], ["La", 0.6766, 0.9231, 0.6305], ["La", 0.911, 0.3012, 0.8158], ["O", 0.0525, 0.5516, 0.7926], ["Si", 0.8135, 0.593, 0.6733], ["La", 0.8648, 0.7055, 0.3567], ["O", 0.1756, 0.8946, 0.2525], ["O", 0.912, 0.0769, 0.7682], ["O", 0.2446, 0.8078, 0.6004], ["Si", 0.8901, 0.9252, 0.7462], ["O", 0.8287, 0.4502, 0.6636], ["O", 0.2354, 0.816, 0.7762], ["O", 0.1263, 0.0587, 0.3135], ["La", 0.0944, 0.2191, 0.7005], ["Si", 0.5219, 0.421, 0.3216], ["O", 0.8507, 0.595, 0.438], ["O", 0.7283, 0.92, 0.5019], ["O", 0.1346, 0.3138, 0.8058], ["Si", 0.6733, 0.8778, 0.3724], ["Si", 0.0104, 0.2493, 0.5847], ["O", 0.5573, 0.6431, 0.4801], ["La", 0.0356, 0.3987, 0.4769], ["Si", 0.4371, 0.1758, 0.7878], ["La", 0.2567, 0.7131, 0.4022], ["O", 0.3319, 0.5706, 0.2195], ["Si", 0.2341, 0.8927, 0.8307], ["La", 0.4018, 0.951, 0.5397], ["O", 0.1539, 0.2776, 0.3634], ["O", 0.5273, 0.0999, 0.7746], ["O", 0.4614, 0.5306, 0.3171], ["La", 0.0401, 0.045, 0.8403], ["Si", 0.217, 0.9891, 0.4482], ["O", 0.407, 0.0377, 0.6831], ["O", 0.8614, 0.839, 0.8008], ["O", 0.8014, 0.8681, 0.3964], ["O", 0.147, 0.3499, 0.6202], ["H", 0.2988, 0.4959, 0.1943], ["H", 0.1707, 0.9046, 0.2154], ["H", 0.1603, 0.0123, 0.2896], ["H", 0.6712, 0.4668, 0.2558], ["H", 0.7977, 0.4104, 0.9004], ["H", 0.8824, 0.1233, 0.9156], ["H", 0.3296, 0.8727, 0.9058], ["H", 0.6149, 0.4967, 0.9189]]}, "structure_after_r2scan": {"lattice_angstrom": [[11.0, 0.0, 0.0], [-5.5, 9.526, 0.0], [0.0, 0.0, 25.705]], "sites_fractional": [["Mo", 0.1697, 0.6097, 0.0561], ["S", 0.8363, 0.2763, 0.9953], ["S", 0.8377, 0.2763, 0.1171], ["Mo", 0.3373, 0.9433, 0.0564], ["S", 0.0034, 0.6102, 0.9955], ["S", 0.0039, 0.61, 0.1173], ["Mo", 0.1706, 0.1102, 0.0568], ["S", 0.8372, 0.7763, 0.9953], ["S", 0.8366, 0.7764, 0.1172], ["Mo", 0.3367, 0.4434, 0.0562], ["S", 0.0049, 0.1088, 0.9955], ["S", 0.0031, 0.1099, 0.117], ["Mo", 0.5036, 0.7764, 0.0562], ["S", 0.17, 0.443, 0.995], ["S", 0.1678, 0.4414, 0.1161], ["Mo", 0.5029, 0.2757, 0.0571], ["S", 0.1703, 0.9434, 0.9958], ["S", 0.1703, 0.9429, 0.1172], ["Mo", 0.6703, 0.6102, 0.0563], ["S", 0.3372, 0.2765, 0.9958], ["S", 0.3366, 0.2775, 0.1176], ["Mo", 0.8372, 0.9429, 0.0562], ["S", 0.5034, 0.61, 0.9954], ["S", 0.5041, 0.6102, 0.1168], ["Mo", 0.6701, 0.1101, 0.0565], ["S", 0.3368, 0.7766, 0.9956], ["S", 0.3368, 0.7762, 0.1169], ["Mo", 0.838, 0.4432, 0.0565], ["S", 0.5034, 0.1103, 0.9958], ["S", 0.5035, 0.1093, 0.1176], ["Mo", 0.0032, 0.7761, 0.0565], ["S", 0.67, 0.4414, 0.9969], ["S", 0.671, 0.4437, 0.1174], ["Mo", 0.003, 0.2755, 0.0556], ["S", 0.6706, 0.9439, 0.9955], ["S", 0.6703, 0.943, 0.117], ["Si", 0.4902, 0.7021, 0.3245], ["O", 0.9174, 0.1295, 0.6206], ["O", 0.6573, 0.5688, 0.679], ["Si", 0.5418, 0.4716, 0.8354], ["O", 0.3462, 0.6993, 0.3068], ["Si", 0.2203, 0.2029, 0.356], ["Si", 0.6134, 0.7813, 0.5219], ["Si", 0.0636, 0.376, 0.3454], ["O", 0.3376, 0.4944, 0.5437], ["O", 0.5134, 0.7652, 0.3853], ["O", 0.0806, 0.8574, 0.8533], ["Si", 0.8046, 0.2006, 0.3959], ["O", 0.6814, 0.2063, 0.6882], ["La", 0.5537, 0.6697, 0.7265], ["O", 0.2932, 0.5645, 0.4522], ["O", 0.2088, 0.0509, 0.5072], ["O", 0.3157, 0.4397, 0.7311], ["O", 0.0587, 0.865, 0.4364], ["O", 0.9303, 0.7761, 0.5223], ["O", 0.3337, 0.9616, 0.4395], ["O", 0.7429, 0.2899, 0.4218], ["O", 0.4106, 0.2498, 0.7346], ["La", 0.3265, 0.2725, 0.5582], ["O", 0.5649, 0.9345, 0.7122], ["O", 0.5139, 0.2319, 0.5235], ["O", 0.1971, 0.6713, 0.7009], ["Si", 0.5485, 0.0675, 0.7162], ["La", 0.6233, 0.4006, 0.4552], ["O", 0.486, 0.7947, 0.5468], ["O", 0.2349, 0.1316, 0.6503], ["O", 0.8861, 0.7003, 0.6194], ["O", 0.5966, 0.07, 0.5891], ["O", 0.6824, 0.0402, 0.3798], ["La", 0.1458, 0.8595, 0.6741], ["O", 0.0545, 0.9983, 0.7312], ["O", 0.1011, 0.6715, 0.4822], ["O", 0.4, 0.3853, 0.4676], ["O", 0.1257, 0.7719, 0.3383], ["O", 0.9287, 0.6963, 0.7185], ["La", 0.951, 0.0244, 0.4755], ["O", 0.3066, 0.6214, 0.7892], ["O", 0.7025, 0.7477, 0.5678], ["Si", 0.0934, 0.7651, 0.2762], ["O", 0.8596, 0.4527, 0.8742], ["O", 0.3937, 0.4696, 0.8347], ["Si", 0.8035, 0.6775, 0.564], ["O", 0.6404, 0.5671, 0.7902], ["O", 0.5114, 0.3104, 0.8326], ["O", 0.9414, 0.354, 0.5627], ["La", 0.2862, 0.626, 0.6148], ["O", 0.9482, 0.3355, 0.7173], ["O", 0.6468, 0.8309, 0.3087], ["O", 0.3872, 0.2924, 0.3432], ["O", 0.4933, 0.2945, 0.6301], ["O", 0.1251, 0.4419, 0.288], ["Si", 0.9864, 0.7196, 0.4737], ["O", 0.6475, 0.5069, 0.3628], ["La", 0.6939, 0.3041, 0.5888], ["Si", 0.8151, 0.3562, 0.7106], ["O", 0.2053, 0.1199, 0.4105], ["Si", 0.2818, 0.4595, 0.7905], ["O", 0.928, 0.7069, 0.2723], ["La", 0.879, 0.6361, 0.8114], ["Si", 0.3949, 0.5247, 0.4842], ["O", 0.7751, 0.3946, 0.7655], ["O", 0.7275, 0.5196, 0.5425], ["O", 0.3486, 0.9159, 0.8743], ["O", 0.5607, 0.4039, 0.2652], ["Si", 0.1945, 0.6641, 0.7636], ["Si", 0.3909, 0.1925, 0.674], ["O", 0.9178, 0.1978, 0.4368], ["O", 0.084, 0.4966, 0.3858], ["O", 0.9122, 0.1441, 0.8813], ["O", 0.2918, 0.0742, 0.8142], ["O", 0.6321, 0.5429, 0.8885], ["O", 0.0707, 0.2257, 0.531], ["Si", 0.2283, 0.5928, 0.2628], ["O", 0.4889, 0.7056, 0.6488], ["O", 0.1463, 0.6708, 0.244], ["O", 0.78, 0.8667, 0.6994], ["O", 0.8966, 0.2631, 0.3417], ["La", 0.6778, 0.9368, 0.6299], ["La", 0.91, 0.3142, 0.8157], ["O", 0.0525, 0.5658, 0.7949], ["Si", 0.8145, 0.6082, 0.6743], ["La", 0.8721, 0.7207, 0.357], ["O", 0.1905, 0.9267, 0.2531], ["O", 0.9056, 0.0903, 0.767], ["O", 0.2477, 0.8245, 0.6011], ["Si", 0.8884, 0.9398, 0.7459], ["O", 0.8299, 0.4654, 0.6638], ["O", 0.2386, 0.8293, 0.7787], ["O", 0.1291, 0.0901, 0.3117], ["La", 0.0958, 0.2347, 0.7011], ["Si", 0.52, 0.4369, 0.3223], ["O", 0.857, 0.6098, 0.4387], ["O", 0.7294, 0.9305, 0.4995], ["O", 0.1334, 0.3245, 0.8062], ["Si", 0.6795, 0.895, 0.3704], ["Si", 0.0139, 0.2651, 0.5851], ["O", 0.5603, 0.6525, 0.4806], ["La", 0.0538, 0.4198, 0.4784], ["Si", 0.4423, 0.1916, 0.7883], ["La", 0.2627, 0.7351, 0.4016], ["O", 0.3181, 0.5819, 0.2149], ["Si", 0.2357, 0.9095, 0.832], ["La", 0.4048, 0.9685, 0.5397], ["O", 0.1538, 0.303, 0.3651], ["O", 0.5319, 0.1142, 0.7756], ["O", 0.4621, 0.5481, 0.3138], ["La", 0.0416, 0.06, 0.8376], ["Si", 0.2185, 0.0077, 0.4482], ["O", 0.4089, 0.0516, 0.6843], ["O", 0.8576, 0.8528, 0.8004], ["O", 0.8099, 0.887, 0.3932], ["O", 0.1522, 0.3638, 0.6205], ["H", 0.3334, 0.5033, 0.2132], ["H", 0.1896, 0.9353, 0.2158], ["H", 0.1652, 0.041, 0.2903], ["H", 0.6568, 0.4566, 0.2538], ["H", 0.7833, 0.412, 0.8987], ["H", 0.8348, 0.0958, 0.905], ["H", 0.3222, 0.8377, 0.8973], ["H", 0.6205, 0.4847, 0.9184]]}, "definitions": "The barrier for holes is the channel's valence edge less the insulator's, and that for electrons is the insulator's conduction edge less the channel's. By our own rule, the glass's valence edge passes over one filled level for every 20 anions, which in oxides usually puts it 0.2 to 0.7 eV under the highest, and with nitrogen can put it further. Its conduction edge passes over up to as many empty levels that are spread over fewer than ten atoms.", "run_times": ["r²SCAN and HSE06 on the channel in our DFT code, 2 runs (3 to 12 atoms): 8 to 30 s each on 16 vCPUs (AMD EPYC, Intel Xeon).", "melt, quench and vibrations of the glass with PET-MAD, 6 runs (112 atoms): 1,949 to 2,708 s each on 4 vCPUs (AMD EPYC).", "r²SCAN relaxation of the glass in our DFT code, 6 runs (112 atoms): 209 to 543 s each on 16 vCPUs (AMD EPYC).", "levels of the glass in our DFT code, once with HSE06 and twice with dielectric-dependent PBE0, 6 runs (112 atoms): 307 to 638 s each on 16 vCPUs (AMD EPYC).", "melt and quench of the film with PET-MAD, 16 runs (124 atoms): 899 to 2,274 s each on 4 vCPUs (AMD EPYC, Intel Xeon).", "relaxation of the sheet on the film with PET-MAD and D3, 16 runs (160 atoms): 466 to 1,308 s each on 4 vCPUs (AMD EPYC).", "r²SCAN+rVV10 relaxation of the stack in our DFT code, 16 runs (160 atoms): 60 to 204 s each on 16 vCPUs (AMD EPYC, Intel Xeon)."]}